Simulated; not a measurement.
{"formula": "ZrNiRuGa", "space_group": "F-43m", "property": "optical response and colour of a metal", "method": {"name": "r²SCAN", "program": "dft", "known_error": "In our tests on 21 metals, its reflectance near 633 nm missed the measured one by 4 percentage points in the median, but by 19 to 28 in copper, TiN and AuAl₂, and in an earlier test by 38 in VN."}, "notes": ["The spectrum is that of independent particles, without local fields or spin–orbit coupling. The free electrons' damping isn't calculated, but taken as 0.1 eV. The transitions between bands are smeared by 0.1 eV, and their lifetimes, which would smooth peaks and dips, are left out.", "A reflectance is a flat surface's at normal incidence, and the colour is that of its mirror reflection in daylight. They and ε are means over polarisations. The film is free-standing and has that mean ε, and the sunlight is AM1.5G. The sphere is far smaller than the wavelength, and a value for a range is a mean over photon energy.", "These are the figures of the magnetic order that is given, and can change much with that order. The plasma energy and colour can be far off if the moments are false.", "The lowest plasmon is taken as the first energy at which ε₁ rises through zero with an ε₂ under 2, or under 5 if that zero is sharp. The strongest peak of energy loss can lie far higher. Over 8 eV ε₁ often grazes zero, so the plasmon can be many eV wide, and another zero could have counted. Its energy hasn't been tested against measurement."], "caution": "The crystal's structure or ground state is in some doubt; see the notes after the results.", "values": {"unscreened_plasma_energy_of_free_electrons_eV": 3.84, "lowest_plasmon_eV": 15.47, "interband_onset_eV": null, "reflectance_percent": {"450 nm": 51, "550 nm": 47, "633 nm": 48, "650 nm": 49}, "permittivity_at_633_nm": {"ε1": 8.7, "ε2": 19}, "interband_ε2": {"0.5 eV": 42, "0.75 eV": 40, "1 eV": 15, "1.25 eV": 17, "1.5 eV": 21, "2 eV": 19, "3 eV": 16, "5 eV": 12}, "colour_CIELAB": {"L*": 74, "a*": 1, "b*": -3, "C*": 3}, "sunlight_absorbed_by_an_opaque_piece_percent": 49, "daylight_through_a_10_nm_film_percent": 23, "absorption_of_a_small_sphere_in_water_um2_per_um3": {"400 to 700 nm": 11, "700 to 1350 nm": 5.5}, "mean_interband_ε2_from_800_to_2500_nm": 26}, "structure": {"cell": {"a": 6.188}, "sites": [["Zr", "4a", 0, 0, 0], ["Ni", "4c", 0.25, 0.25, 0.25], ["Ru", "4d", 0.75, 0.75, 0.75], ["Ga", "4b", 0.5, 0.5, 0.5]], "relaxed_in": "r²SCAN", "starting_structure": "a calculated one from the Open Quantum Materials Database"}, "ground_state": {"method": "r²SCAN", "program": "dft", "energy_above_hull_meV_per_atom": 78, "magnetic_order": "ferromagnetic"}, "notes_on_the_results": {"notes": ["The mean ε₁ first rises through zero at 1.03 eV, but with an ε₂ of 15 that is too damped to count as a plasmon. The lowest zero that is sharp, or has little loss, is the plasmon at 15.47 eV.", "Up to 8 eV, the mean ε₂ of the transitions between bands has local peaks of 46 at 0.6 eV, 21 at 2.7 eV, 21 at 4.2 eV and 6.6 at 7.4 eV. It is already over 1 at 0.3 eV, the lowest energy that is looked at, so no onset is given. A clear window, in which it stays under 1 just above the plasmon, is looked for only where the plasmon lies under 5 eV.", "Between 0.5 and 5 eV, a small sphere of it in water absorbs with its most prominent peak at 1.03 eV, where its cross-section for each volume is 6.8 μm² per μm³ and ε is 0.15 + 15i. By 5 eV that cross-section has risen further, to 43. The sphere's plasmon needs ε₁ near −3.5 and a small ε₂.", "The remaining notes are on the crystal's structure and ground state.", "DFT often gives a metal weak moments that the real one lacks, so this one's may not be real."]}, "run_times": {"this_property": ["r²SCAN single point with independent-particle optics (4 atoms, 16×16×16 k-mesh, 65 bands, k·p interpolation between the k-points, spin-polarised): 1.7 min on 4 vCPUs (AMD EPYC)."]}}